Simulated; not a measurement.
{"step": "Ti(N(CH3)2)2(NH2)Cl2* → Ti(N(CH3)2)2(NH)Cl2* + H*", "face": "TiN(100)", "about": "Part of a network of reactions for the thermal atomic layer deposition of TiN on itself. The slab was cut from the crystal at rev-vdW-DF2's lattice (a = 4.230 Å), and is 6.4 Å thick, with its lowest 50% of atoms held and N and Ti outermost. In rev-vdW-DF2 it had the lowest surface energy of 6 endings with the film's own formula, of 6 low-index faces that aren't polar, each in its smallest cell. In rev-vdW-DF2's tests of this slab with Cl, CO and an adatom, a finer k-mesh than the energies' moved an energy of adsorption by up to 0.03 eV (1.4%), a wider cell (where the site was the same) by 0.010 eV (0.5%), and more held layers by 0.12 eV (6.2%), where the percentages are of those energies' mean size. Its low work function can bring the program's warning of density in the vacuum, but 7.5 Å more vacuum moved the energies of NH₃, NH₂ and Br by under 0.001 eV (0.1% of their binding). Vibrations are taken on a rigid slab, so by the reduced mass the stretch of a bond to one of its N, other than H's, can be a quarter or more too low.", "method": "Plane-wave PAW DFT in our DFT code. rev-vdW-DF2 made the structures and vibrations, from starts that learned potentials proposed, and r²SCAN+rVV10, optB88-vdW and RPBE are single points on those structures. optB88-vdW is close kin to rev-vdW-DF2, so their agreement shows little, and RPBE has no dispersion, so it binds large fragments too weakly. A star marks what is adsorbed. Each fragment is alone in its cell on a clean face, where a film that grows is crowded and rough. Energies are electronic, with no zero-point energy unless they say so. The slab is Ti60N60, with its lowest 60 atoms held, in a cell of 1.34 nm² by 25 Å, with a dipole correction. Its k-mesh is 2×2 shifted for structures and 2×2 shifted for energies, which are extrapolated from a Gaussian smearing of 0.2 eV. Each energy had a search for lower electronic states. rev-vdW-DF2's also tested for a magnet, and the other methods have spin only where it found one. Wavenumbers are with the slab held still, so by the reduced mass the stretch of a bond to one of its atoms is too low, by up to about half where that atom is much the lighter. Reactants and products are each at their lowest found, and apart, from runs that aren't among those timed here. Atoms count as bonded within 1.22 times the sum of their covalent radii plus 0.1 Å, and hollows of different stacking aren't told apart.", "search": "The learned potential PET-MAD began 18 scans and 40 guesses with the bonds half made, and refined the lowest, which it also tried at 24 other places. Another learned potential climbed from 32 copies of the lowest tops. DFT tried 3 of the lowest paths, and a lower one may exist. Moves between sites and conformers are taken to be faster than the step. One calculator jumped between all these structures, which is the likely cause of any warning on its trajectory's energy.", "known_errors": ["Against 15 barriers of small molecules on Ru, Rh, Ir and NiAl, derived from measurements (three are those of functionals that match molecular beams, one of them RPBE), the mean absolute error was 0.41 eV (46% of the mean size) in rev-vdW-DF2, 0.50 (55%) in r²SCAN+rVV10, 0.35 (39%) in optB88-vdW and 0.16 (18%) in RPBE. On average rev-vdW-DF2 put the 7 from the gas 0.56 eV (77%) too low, the 5 splittings on the surface 0.29 eV (31%) too low and the 3 recombinations 0.28 eV (22%) too high. In rev-vdW-DF2, 29 differences between them of over 0.2 eV (0.87 on average) were 58% off, and 86% had the right sign. So rev-vdW-DF2 missed our pass mark (0.2 eV and 25%, with differences under 50% off and 85% right in sign). RPBE met it. Trends between faces are barely tested. No measured case had a halogen, a precursor or a large ligand, or was on Mo or a silicide.", "In all 26 whole reactions that were checked against tabulated enthalpies (of metal halides, carbonyls and RuO₄), all four methods put the way from the gaseous precursor to the film too far uphill, by a mean 1.6 to 1.9 eV a molecule (47% to 57% of the mean size). Their spread doesn't show this error, and how it's shared among the steps is unknown.", "A random 162 steps were searched again on PET-MAD alone, about three times as hard and from another seed. In rev-vdW-DF2 its top was over 0.1 eV lower (about 14% of a typical barrier) in 24, and that much higher in 11. Only 10 of the lower ones were converged saddles that lead to the products, and those were at most 0.5 eV lower.", "As a test of the program alone, VASP made r²SCAN+rVV10 single points on the same structures for 1099 steps of smaller fragments without spin. Its barriers differed from our DFT code's by a mean 0.004 eV (0.6% of their mean size), and by at most 0.03."], "outcome": "The top is a saddle that was converged on DFT's forces, with a negative curvature along its mode. DFT relaxations from its two sides gave the structures before and after it. Those could stop at 0.05 eV/Å, so either may be a shelf and no true minimum.", "top_above_the_reactants_eV": {"rev-vdW-DF2": 1.15, "r²SCAN+rVV10": 1.19, "optB88-vdW": 1.22, "RPBE": 1.25, "range": "0.10 eV, 8% of their mean size (0.07 eV without RPBE)"}, "reaction_energy_eV": {"rev-vdW-DF2": 0.57, "r²SCAN+rVV10": 0.41, "optB88-vdW": 0.47, "RPBE": 0.53, "range": "0.16 eV, 32% of their mean size (0.16 eV without RPBE)", "signs": "agree"}, "rates": {"about": "By transition-state theory, at kT/h over the highest in free energy of the top and the two sides, with no tunnelling, diffusion or count of equivalent paths. Where two fragments meet, a constant is per site, and is to be multiplied by both coverages. The adsorbate's atoms vibrate harmonically on a rigid slab, with imaginary modes and those under 50 cm⁻¹ raised to that, which understates the entropy of what is loosely bound.", "°C": [200, 300, 400], "forward": {"rev-vdW-DF2_zero_point_change_to_the_top_eV": -0.16, "rev-vdW-DF2_prefactor_over_the_top_at_300_°C_per_s": "4.2e+12", "log10_rate_constant_per_s": {"rev-vdW-DF2": [2.0, 3.9, 5.2], "r²SCAN+rVV10": [1.6, 3.5, 4.9], "optB88-vdW": [1.3, 3.3, 4.7], "RPBE": [1.0, 3.0, 4.5], "range": [1.0, 0.9, 0.7], "range_without_RPBE": [0.7, 0.6, 0.5]}}, "backward": {"rev-vdW-DF2_zero_point_change_to_the_top_eV": 0.03, "rev-vdW-DF2_prefactor_over_the_top_at_300_°C_per_s": "4.0e+12", "log10_rate_constant_per_s": {"rev-vdW-DF2": [6.1, 7.2, 8.0], "r²SCAN+rVV10": [4.0, 5.5, 6.5], "optB88-vdW": [4.3, 5.8, 6.8], "RPBE": [4.7, 6.0, 7.0], "range": [2.1, 1.7, 1.5], "range_without_RPBE": [2.1, 1.7, 1.5]}}}, "in_rev-vdW-DF2": {"apart": {"Ti(N(CH3)2)2(NH2)Cl2*": "Ti to 1 N and 4 Ti; N to 1 Ti (×3); Cl to 1 Ti", "Ti(N(CH3)2)2(NH)Cl2*": "Ti to 1 N and 4 Ti; N to 1 Ti (×3); Cl to 1 Ti", "H*": "H to 1 Ti"}, "along_the_path": {"before": {"eV_against_the_top_on_the_structures_mesh": -1.15, "parting_N22–H24_Å": 1.02, "bonded": "Ti to 1 N and 4 Ti; N to 1 Ti (×3); Cl to 1 Ti"}, "top": {"eV_against_the_top_on_the_structures_mesh": 0.0, "parting_N22–H24_Å": 1.41, "bonded": "Ti to 1 N and 4 Ti; N to 1 Ti (×3); Cl to 1 Ti; H to 1 N and 1 Ti"}, "after": {"eV_against_the_top_on_the_structures_mesh": -0.25, "parting_N22–H24_Å": 2.06, "bonded": "Ti to 1 N and 4 Ti; N to 1 Ti (×3); Cl to 1 Ti; H to 1 N"}}, "at_the_top": {"bonds_to_the_slab_Å": {"Ti1–N(s)": [2.1], "Ti1–Ti(s)": [3.02, 3.04, 3.11, 3.21], "N6–Ti(s)": [2.19], "N15–Ti(s)": [2.16], "Cl20–Ti(s)": [2.46], "N22–Ti(s)": [2.05], "H24–N(s)": [1.26], "H24–Ti(s)": [2.02]}, "own_bonds_Å": {"Ti1–N6": 2.23, "C2–N6": 1.47, "N6–C7": 1.47, "Ti1–N15": 2.22, "C11–N15": 1.47, "N15–C16": 1.47, "Ti1–Cl20": 2.55, "Ti1–Cl21": 2.33, "Ti1–N22": 1.93}, "bader_charge_e": -1.0, "bader_charges_e": {"Ti1": 1.93, "C2": 0.3, "N6": -1.13, "C7": 0.3, "C11": 0.3, "N15": -1.14, "C16": 0.31, "Cl20": -0.67, "Cl21": -0.63, "N22": -1.29}, "work_function_eV": {"clean": 3.18, "with_it": 4.38}, "d_band_centre_of_the_bonded_atoms_when_clean_eV": 0.79, "largest_move_of_a_slab_atom_Å": 0.21, "wavenumbers_cm-1": "1386i 76 81 91 110 133 161 164 176 182 190 191 209 214 233 242 267 274 286 298 308 317 324 348 362 431 447 498 506 522 609 619 701 902 909 1005 1008 1056 1057 1081 1086 1100 1106 1120 1186 1193 1361 1364 1389 1390 1415 1417 1426 1431 1436 1438 1445 1446 1508 2763 2772 2829 2841 2917 2924 2927 2932 3033 3041 3046 3077 3398", "structure_Å": "Ti1 0.00 0.00 2.20; C2 2.73 1.65 2.73; H3 3.32 2.57 2.48; H4 2.71 1.59 3.84; H5 3.25 0.77 2.35; N6 1.37 1.76 2.20; C7 0.82 2.96 2.85; H8 1.47 3.84 2.64; H9 -0.20 3.19 2.54; H10 0.80 2.82 3.95; C11 -0.54 -3.11 2.86; H12 0.44 -3.36 2.45; H13 -0.43 -2.94 3.94; H14 -1.23 -3.97 2.73; N15 -1.11 -1.92 2.20; C16 -2.45 -1.74 2.79; H17 -2.38 -1.69 3.89; H18 -2.93 -0.83 2.43; H19 -3.10 -2.62 2.54; Cl20 2.10 -1.42 2.44; Cl21 -0.18 0.10 4.52; N22 -1.46 1.22 1.94; H23 -2.07 1.58 2.69; H24 -0.97 2.25 1.11; Ti(s) -1.87 0.85 -0.03; Ti(s) 1.27 1.69 0.01; Ti(s) -1.01 -2.01 0.05; Ti(s) 1.94 -1.28 -0.02; N(s) 0.09 -0.14 0.11; N(s) -0.64 2.81 0.03"}}, "notes": ["Whatever has over nine atoms other than H is in a wider cell than the rest. Each energy is taken against its own cell's clean slab."], "run_times": ["a search for a fragment's poses with the learned potential PET-MAD (144 atoms): 1,087 s on 16 vCPUs (AMD EPYC).", "a search for a step's saddles with the learned potential PET-MAD (144 atoms): 773 s on 16 vCPUs (Intel Xeon).", "rev-vdW-DF2 search for a saddle and its ends in our DFT code, with the learned potential PET-MAD choosing the steps (144 atoms): 1,301 s on 16 vCPUs (Intel Xeon).", "rev-vdW-DF2 relaxation of a slab in our DFT code (120 atoms): 53 s on 16 vCPUs (AMD EPYC).", "rev-vdW-DF2 single point on a slab in our DFT code, with a search for lower electronic states, 3 runs (120 to 144 atoms): 85 to 1,173 s each on 16 vCPUs (AMD EPYC, Intel Xeon).", "r²SCAN+rVV10 single point on a slab in our DFT code, with a search for lower electronic states, 2 runs (120 to 144 atoms): 232 to 297 s each on 16 vCPUs (AMD EPYC, Intel Xeon).", "optB88-vdW single point on a slab in our DFT code, with a search for lower electronic states, 2 runs (120 to 144 atoms): 63 to 222 s each on 16 vCPUs (AMD EPYC, Intel Xeon).", "RPBE single point on a slab in our DFT code, with a search for lower electronic states, 2 runs (120 to 144 atoms): 45 to 94 s each on 16 vCPUs (Intel Xeon).", "searches for saddles and their ends with a learned potential, and not DFT (144 atoms): 33 s on one shared H100.", "rev-vdW-DF2 force constants of an adsorbate by finite differences in our DFT code, 4 runs (144 atoms): 876 to 3,533 s each on 16 vCPUs (AMD EPYC, Intel Xeon)."]}